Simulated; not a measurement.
{"formula": "ThRh2", "space_group": "P6_3/mmc", "property": "orbital make-up of the electronic states", "method": {"name": "r²SCAN, with Löwdin's projections of the states", "program": "our DFT code", "known_error": "In our tests on 61 crystals, our DFT code and VASP agreed within 0.05 eV on a centre and 1 point on a share nine times in ten, but another choice of orbitals often changes a share by 10 to 60% of itself, and typically moves a centre by 0.1 eV, or by 0.3 for an early metal's d and 0.7 for a metal's p."}, "notes": ["Our DFT code projects the states on free atoms' orbitals, made orthogonal by Löwdin's method, and our own script averages over energy, so counts and shares are approximate.", "A shell's centre is the mean energy of the middle 80% of its filled states, over all its element's atoms, and its marks are the means around their 10% and 90% points. Its count includes its share of the bonds, so a formally empty shell has one too.", "Energies are from the Fermi level, and states are counted down to −12 eV, or −17 for Th 6d. A shell may have gaps between its marks, so its centre is a mean and needn't be a level. Weight in a distant band can pull a mark far out, and the centre too.", "Densities of states are of both spins, and are converged to about 5%, except beside narrow peaks and in dips. Those at the Fermi level are averaged over about 0.1 eV, so beside a steep edge they take in its tail.", "The rest of the states lies in shells that aren't named, such as most elements' outer s, or in no orbital, as between the atoms. Most metals' empty p shells aren't projected on, so their neighbours' counts and shares take in part of that weight.", "The d shell of Th is wide enough to take in part of the neighbours' states, so its weight in the filled states and at the Fermi level can be too high.", "The f shell of Th is empty in the free atom, so its count is mixed in from other states, and its weight in the filled states and at the Fermi level depends much on the projection.", "These states are calculated without spin–orbit coupling, which would split Th 5f and Th 6d."], "structure": {"cell": {"a": 4.704, "c": 5.926}, "sites": [["Th", "2c", "1/3", "2/3", 0.25], ["Rh", "2a", 0, 0, 0], ["Rh", "2d", "1/3", "2/3", 0.75]], "relaxed_in": "r²SCAN", "starting_structure": "a measured one from the Crystallography Open Database"}, "values": {"filled_shells": {"Th 6d": {"electrons_per_atom": 2.6, "centre_eV": -3.3, "lower_mark_eV": -4.7, "upper_mark_eV": -1.2}, "Th 5f": {"electrons_per_atom": 0.7, "centre_eV": -2.52, "lower_mark_eV": -4.0, "upper_mark_eV": -1.1}, "Rh 4d": {"electrons_per_atom": 8.3, "centre_eV": -2.63, "lower_mark_eV": -4.2, "upper_mark_eV": -1.1}}, "states_at_the_fermi_level_per_eV_per_atom": 0.23, "mean_states_per_eV_per_atom_in_ranges_from_the_fermi_level": {"−1.5 to 0 eV": 0.93, "−0.3 to 0 eV": 0.13, "0 to 0.3 eV": 0.36, "0 to 1.5 eV": 0.65}, "shares_at_the_fermi_level_percent": {"Th 6d": 34, "Rh 4d": 32, "Th 5f": 8, "the rest": 26}, "states_at_the_fermi_level_per_eV_per_atom_of_its_element": {"Th 6d": 0.23, "Th 5f": 0.052, "Rh 4d": 0.11}}, "ground_state": {"method": "r²SCAN", "program": "our DFT code", "energy_above_hull_meV_per_atom": 16, "magnetic_order": "none"}, "notes_on_the_results": {"notes": ["Within 1.5 eV of the Fermi level the density of states, per eV and atom and averaged over about 0.1 eV, is highest (2.14) at −1.35 eV. Within 1.5 eV of the Fermi level it is lowest (0.11) at −0.20 eV."]}, "run_times": {"this_property": ["Our DFT code, r²SCAN single point with density of states (6 atoms, 486 k-points, 2,816-point k-mesh for the density of states): 34 s on 4 vCPUs (AMD EPYC)."]}}